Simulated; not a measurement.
{"formula": "Sc3Ni2Rh", "space_group": "P4/mmm", "property": "plasma frequency and Fermi velocity", "method": {"name": "r²SCAN", "program": "The DFT code and BoltzTraP2 26.3.1", "known_error": "In our tests on 28 metals, its plasma frequencies missed the measured ones by 13% in the median and were mostly too high, most of all in the magnets Fe and FeSn, at 1.7 and 2.6 times the measured."}, "notes": ["BoltzTraP2 interpolated the bands from 216 irreducible k-points. The sums over the Fermi surface are at 300 K, without spin–orbit coupling. The plasma frequency is Drude's, unscreened. All electrons are taken to have one mean free path λ, which isn't calculated. Correlations that make electrons heavier are left out."], "values": {"plasma_frequency_eV": 5.31, "rms_fermi_velocity_1e5_m_per_s": 5.73, "resistivity_times_mean_free_path_1e-16_ohm_m2": 10.4, "lowest_plasma_frequency_eV": 4.8, "highest_plasma_frequency_eV": 6.2, "resistivity_times_mean_free_path_along_best_axis_1e-16_ohm_m2": 8.27, "resistivity_times_mean_free_path_along_worst_axis_1e-16_ohm_m2": 11.9}, "structure": {"cell": {"a": 3.162, "c": 9.554}, "sites": [["Sc", "1a", 0, 0, 0], ["Sc", "2g", 0, 0, 0.3286], ["Ni", "2h", 0.5, 0.5, 0.1639], ["Rh", "1d", 0.5, 0.5, 0.5]], "relaxed_in": "r²SCAN", "starting_structure": "a calculated one from the Open Quantum Materials Database"}, "ground_state": {"method": "r²SCAN", "program": "dft", "energy_above_hull_meV_per_atom": 6, "magnetic_order": "none"}, "notes_on_the_results": {"notes": ["The plasma frequency is 4.80 eV in the ab plane and 6.20 along c, with a root mean square of 5.31. On their own k-mesh, these sums have 0.52 states per eV and atom at the Fermi level.", "The resistivity times λ is 11.9 × 10⁻¹⁶ Ω m² in the ab plane and 8.27 along c, with a harmonic mean of 10.4."]}, "run_times": {"this_property": ["r²SCAN single point with band energies, 3 runs (6 atoms, 486 k-points): from 10 s (bands at 84 k-points) to 24 s (bands at 320 k-points) on 4 vCPUs (AMD EPYC), summing to 52 s.", "BoltzTraP2, band interpolation and Boltzmann transport, 2 runs (6 atoms, 7 bands): 10 s (84 irreducible k-points) and 11 s (216 irreducible k-points) on 4 vCPUs (Intel Xeon).", "Together these used 4.9 vCPU-minutes."]}}